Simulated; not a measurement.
{"formula": "V5Ni4Pt", "space_group": "P4/mmm", "property": "plasma frequency and Fermi velocity", "method": {"name": "r²SCAN", "program": "The DFT code and BoltzTraP2 26.3.1", "known_error": "In our tests on 28 metals, its plasma frequencies missed the measured ones by 13% in the median and were mostly too high, most of all in the magnets Fe and FeSn, at 1.7 and 2.6 times the measured."}, "notes": ["BoltzTraP2 interpolated the bands from 9958 irreducible k-points. The sums over the Fermi surface are at 300 K, without spin–orbit coupling. The plasma frequency is Drude's, unscreened. All electrons are taken to have one mean free path λ, which isn't calculated. Correlations that make electrons heavier are left out.", "These are the figures of the magnetic order that is given, and can change much with that order.", "The remaining notes are on the crystal's structure and ground state.", "r²SCAN can give a metal moments that are too large, or that the real one lacks, and can choose the wrong order."], "structure": {"cell": {"a": 2.578, "c": 18.467}, "sites": [["V", "1a", 0, 0, 0], ["V", "2g", 0, 0, 0.1954], ["V", "2g", 0, 0, 0.3909], ["Ni", "2h", 0.5, 0.5, 0.0978], ["Ni", "2h", 0.5, 0.5, 0.2938], ["Pt", "1d", 0.5, 0.5, 0.5]], "relaxed_in": "r²SCAN", "starting_structure": "a calculated one from the Alexandria database"}, "values": {"plasma_frequency_eV": 3.93, "rms_fermi_velocity_1e5_m_per_s": 3.06, "resistivity_times_mean_free_path_1e-16_ohm_m2": 10.8, "lowest_plasma_frequency_eV": 3.77, "highest_plasma_frequency_eV": 4.21, "resistivity_times_mean_free_path_along_best_axis_1e-16_ohm_m2": 9.71, "resistivity_times_mean_free_path_along_worst_axis_1e-16_ohm_m2": 11.4}, "ground_state": {"method": "r²SCAN", "program": "dft", "energy_above_hull_meV_per_atom": 94, "magnetic_order": "antiferromagnetic"}, "notes_on_the_results": {"notes": ["The plasma frequency is 3.77 eV in the ab plane and 4.21 along c, with a root mean square of 3.93. On their own k-mesh, these sums have 0.78 states per eV and atom at the Fermi level.", "The resistivity times λ is 11.4 × 10⁻¹⁶ Ω m² in the ab plane and 9.71 along c, with a harmonic mean of 10.8."]}, "run_times": {"this_property": ["r²SCAN single point with band energies, 72 runs (20 atoms, 392 k-points, spin-polarised): from 47 s (bands at 160 k-points) to 4.3 min (bands at 276 k-points) on 16 vCPUs, summing to 2.1 h.", "BoltzTraP2, band interpolation and Boltzmann transport, 5 runs (20 atoms, 40 bands): from 8 s (45 irreducible k-points) to 26 s (1,368 irreducible k-points) on 4 vCPUs, summing to 68 s.", "BoltzTraP2, band interpolation and Boltzmann transport, 2 runs (20 atoms, 40 bands): 2.1 min (3,672 irreducible k-points) and 9.8 min (9,958 irreducible k-points) on 32 vCPUs.", "Together these used 39 vCPU-hours."]}}